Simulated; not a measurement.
{"series": "Permittivity and gap: Ruddlesden–Popper Caₙ₊₁TiₙO₃ₙ₊₁, as a (001) film at 0% biaxial strain", "what_changes": "n", "about": "These values are gathered from the members' own records, and the series may have further members that aren't given here. A pair of members is compared in the methods that have both. The methods disagree on it if two put it in opposite orders, each by more than any stated margin, and it's otherwise too close to tell if one is within that margin. Signs are counted likewise. A percentage is null where the mean size is within the margin. Agreement between methods doesn't show that they're right.", "quantities": [{"quantity": "1000 over the static permittivity normal to the film", "methods_and_checks": [{"for": ["1", "2", "3"], "about": "DFT in VASP at 0 K, in small ordered cells, from structures that the learned potential PET-MAD proposed. Each functional has its own relaxations. A ferroelectric cell's permittivity is that of one frozen domain. So a dopant or strain that makes it more polar can lower it here, and yet raise it at room temperature, by bringing the Curie point nearer. No such permittivity has a check against measurements. Of the checks against measurements that bear on such cells, r²SCAN+rVV10 passed 2 and missed 3, as the members' records say."}, {"for": ["∞, the perovskite"], "about": "DFT in VASP at 0 K, in small ordered cells, from structures that the learned potential PET-MAD proposed. Each functional has its own relaxations. A ferroelectric cell's permittivity is that of one frozen domain. So a dopant or strain that makes it more polar can lower it here, and yet raise it at room temperature, by bringing the Curie point nearer. No such permittivity has a check against measurements. Of the checks against measurements that bear on such cells, r²SCAN+rVV10 passed 2 and missed 3, as the members' records say. Undoped CaTiO₃'s permittivity in r²SCAN+rVV10 is about 290 to 590 along its axes, against a measured 170 at room temperature (quoted by Železný and others)."}], "members": [{"member": "1", "r²SCAN+rVV10": 55.4, "PBEsol": 53.7, "LDA": 57.1}, {"member": "2", "note": "By formal charges, its ions' shifts give a polarisation in µC/cm² of 10.5 in r²SCAN+rVV10, 13.6 in PBEsol and 11.9 in the LDA. Its own record lists a doubt.", "r²SCAN+rVV10": 38.6, "PBEsol": 37.4, "LDA": 40.4}, {"member": "3", "note": "Its own record lists a doubt.", "r²SCAN+rVV10": 29.4, "PBEsol": 28.4, "LDA": 31.6}, {"member": "∞, the perovskite", "note": "Its own record lists a doubt.", "r²SCAN+rVV10": 2.0, "PBEsol": 0.7, "LDA": 5.0}], "agreement": {"margin": 0.6, "all methods": {"on_each_member's_sign": {"agree": 4, "disagree": 0}, "on_each_pair's_order": {"agree": 6, "disagree": 0}}, "PBEsol against r²SCAN+rVV10": {"on_each_member's_sign": {"agree": 4, "disagree": 0}, "on_each_pair's_order": {"agree": 6, "disagree": 0}, "mean_difference": -1.3, "mean_absolute_difference_as_percent_of_the_mean_size": 4.1, "mean_absolute_difference_in_changes_between_members_as_percent_of_their_mean_size": 1.3}, "LDA against r²SCAN+rVV10": {"on_each_member's_sign": {"agree": 4, "disagree": 0}, "on_each_pair's_order": {"agree": 6, "disagree": 0}, "mean_difference": 2.18, "mean_absolute_difference_as_percent_of_the_mean_size": 6.9, "mean_absolute_difference_in_changes_between_members_as_percent_of_their_mean_size": 2.5}}}, {"quantity": "1000 over the mean static permittivity", "methods_and_checks": [{"for": ["1", "2", "3"], "about": "DFT in VASP at 0 K, in small ordered cells, from structures that the learned potential PET-MAD proposed. Each functional has its own relaxations. A ferroelectric cell's permittivity is that of one frozen domain. So a dopant or strain that makes it more polar can lower it here, and yet raise it at room temperature, by bringing the Curie point nearer. No such permittivity has a check against measurements. Of the checks against measurements that bear on such cells, r²SCAN+rVV10 passed 2 and missed 3, as the members' records say."}, {"for": ["∞, the perovskite"], "about": "DFT in VASP at 0 K, in small ordered cells, from structures that the learned potential PET-MAD proposed. Each functional has its own relaxations. A ferroelectric cell's permittivity is that of one frozen domain. So a dopant or strain that makes it more polar can lower it here, and yet raise it at room temperature, by bringing the Curie point nearer. No such permittivity has a check against measurements. Of the checks against measurements that bear on such cells, r²SCAN+rVV10 passed 2 and missed 3, as the members' records say. Undoped CaTiO₃'s permittivity in r²SCAN+rVV10 is about 290 to 590 along its axes, against a measured 170 at room temperature (quoted by Železný and others)."}], "members": [{"member": "1", "r²SCAN+rVV10": 18.5, "PBEsol": 15.8, "LDA": 20.8}, {"member": "2", "note": "By formal charges, its ions' shifts give a polarisation in µC/cm² of 10.5 in r²SCAN+rVV10, 13.6 in PBEsol and 11.9 in the LDA. Its own record lists a doubt.", "r²SCAN+rVV10": 13.4, "PBEsol": 13.4, "LDA": 16.3}, {"member": "3", "note": "Its own record lists a doubt.", "r²SCAN+rVV10": 7.8, "PBEsol": 5.5, "LDA": 11.7}, {"member": "∞, the perovskite", "note": "Its own record lists a doubt.", "r²SCAN+rVV10": 2.3, "PBEsol": 0.9, "LDA": 5.2}], "agreement": {"margin": 0.4, "all methods": {"on_each_member's_sign": {"agree": 4, "disagree": 0}, "on_each_pair's_order": {"agree": 6, "disagree": 0}}, "PBEsol against r²SCAN+rVV10": {"on_each_member's_sign": {"agree": 4, "disagree": 0}, "on_each_pair's_order": {"agree": 6, "disagree": 0}, "mean_difference": -1.6, "mean_absolute_difference_as_percent_of_the_mean_size": 15.2, "mean_absolute_difference_in_changes_between_members_as_percent_of_their_mean_size": 16.6}, "LDA against r²SCAN+rVV10": {"on_each_member's_sign": {"agree": 4, "disagree": 0}, "on_each_pair's_order": {"agree": 6, "disagree": 0}, "mean_difference": 3.0, "mean_absolute_difference_as_percent_of_the_mean_size": 28.6, "mean_absolute_difference_in_changes_between_members_as_percent_of_their_mean_size": 8.9}}}, {"quantity": "the permittivity between fields of ±1 MV/cm normal to the film", "methods_and_checks": ["DFT in VASP at 0 K, in small ordered cells, from structures that the learned potential PET-MAD proposed. Each functional has its own relaxations. Of the checks against measurements that bear on such cells, r²SCAN+rVV10 passed none and missed 1, as the members' records say."], "members": [{"member": "1", "r²SCAN+rVV10": 18.1, "PBEsol": 18.6, "LDA": 17.5}, {"member": "2", "note": "Its own record lists a doubt.", "r²SCAN+rVV10": 25.9, "PBEsol": 26.8, "LDA": 24.8}, {"member": "3", "note": "Its own record lists a doubt.", "r²SCAN+rVV10": 34.0, "PBEsol": 35.2, "LDA": 31.6}, {"member": "∞, the perovskite", "note": "Its own record lists a doubt.", "r²SCAN+rVV10": 189.0, "PBEsol": 206.0, "LDA": 145.0}], "agreement": {"margin": 4.3, "all methods": {"on_each_member's_sign": {"agree": 4, "disagree": 0}, "on_each_pair's_order": {"agree": 6, "disagree": 0}}, "PBEsol against r²SCAN+rVV10": {"on_each_member's_sign": {"agree": 4, "disagree": 0}, "on_each_pair's_order": {"agree": 6, "disagree": 0}, "mean_difference": 4.9, "mean_absolute_difference_as_percent_of_the_mean_size": 7.3, "mean_absolute_difference_in_changes_between_members_as_percent_of_their_mean_size": 9.6}, "LDA against r²SCAN+rVV10": {"on_each_member's_sign": {"agree": 4, "disagree": 0}, "on_each_pair's_order": {"agree": 6, "disagree": 0}, "mean_difference": -12.0, "mean_absolute_difference_as_percent_of_the_mean_size": 18.0, "mean_absolute_difference_in_changes_between_members_as_percent_of_their_mean_size": 25.2}}}, {"quantity": "the gap, in eV", "methods_and_checks": ["DFT in VASP at 0 K, in small ordered cells, from structures that the learned potential PET-MAD proposed. Each functional has its own relaxations, but for the hybrids and any G₀W₀, which are on the r²SCAN+rVV10 structures. Of the checks against measurements that bear on such cells, HSE06 passed 1 and missed none, as the members' records say."], "members": [{"member": "1", "r²SCAN+rVV10": 2.85, "PBEsol": 2.4, "LDA": 2.4, "HSE06": 4.02, "dielectric-dependent hybrid": 4.27}, {"member": "2", "note": "Its own record lists a doubt.", "r²SCAN+rVV10": 2.91, "PBEsol": 2.54, "LDA": 2.52, "HSE06": 4.1, "dielectric-dependent hybrid": 4.22}, {"member": "3", "note": "Its own record lists a doubt.", "r²SCAN+rVV10": 2.84, "PBEsol": 2.46, "LDA": 2.43, "HSE06": 4.0, "dielectric-dependent hybrid": 4.05}, {"member": "∞, the perovskite", "note": "Its own record lists a doubt.", "r²SCAN+rVV10": 2.84, "PBEsol": 2.42, "LDA": 2.42, "HSE06": 3.97, "dielectric-dependent hybrid": 3.87}], "agreement": {"margin": 0.02, "all methods": {"on_each_member's_sign": {"agree": 4, "disagree": 0}, "on_each_pair's_order": {"agree": 2, "disagree": 2, "too_close_to_tell": 2}}, "PBEsol against r²SCAN+rVV10": {"on_each_member's_sign": {"agree": 4, "disagree": 0}, "on_each_pair's_order": {"agree": 3, "disagree": 0, "too_close_to_tell": 3}, "mean_difference": -0.405, "mean_absolute_difference_as_percent_of_the_mean_size": 14.2, "mean_absolute_difference_in_changes_between_members_as_percent_of_their_mean_size": 127.3}, "LDA against r²SCAN+rVV10": {"on_each_member's_sign": {"agree": 4, "disagree": 0}, "on_each_pair's_order": {"agree": 3, "disagree": 0, "too_close_to_tell": 3}, "mean_difference": -0.417, "mean_absolute_difference_as_percent_of_the_mean_size": 14.6, "mean_absolute_difference_in_changes_between_members_as_percent_of_their_mean_size": 86.4}, "HSE06 against r²SCAN+rVV10": {"on_each_member's_sign": {"agree": 4, "disagree": 0}, "on_each_pair's_order": {"agree": 3, "disagree": 0, "too_close_to_tell": 3}, "mean_difference": 1.16, "mean_absolute_difference_as_percent_of_the_mean_size": 40.6, "mean_absolute_difference_in_changes_between_members_as_percent_of_their_mean_size": 86.4}, "dielectric-dependent hybrid against r²SCAN+rVV10": {"on_each_member's_sign": {"agree": 4, "disagree": 0}, "on_each_pair's_order": {"agree": 2, "disagree": 1, "too_close_to_tell": 3}, "mean_difference": 1.24, "mean_absolute_difference_as_percent_of_the_mean_size": 43.4, "mean_absolute_difference_in_changes_between_members_as_percent_of_their_mean_size": 577.3}}}]}